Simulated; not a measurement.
{"formula": "CsCaInCl6", "space_group": "P312", "property": "Bader charges", "method": {"name": "r²SCAN+rVV10, with Bader's analysis of the density", "program": "our DFT code", "known_error": "In our tests on over 100 crystals, our DFT code's and VASP's mean charges of an element differed by 0.01 e in the median, and by about 0.3 e at most, in perchlorates, where our DFT code's match a calculation with all the electrons."}, "notes": ["A Bader charge is not an oxidation state: in a salt it's usually smaller, and in an alloy it also counts how the atoms share the space.", "Our own script averages the atoms' charges, and gives any maximum of the density on a bond between two like atoms of a non-metal or metalloid to those atoms.", "The remaining notes are on the crystal's structure and ground state.", "The gap of a halide in r²SCAN+rVV10 is typically 25 to 35% too narrow, by our tests."], "values": {"mean_charges_e": {"Cs": 0.9, "Ca": 1.6, "In": 1.76, "Cl": -0.71}, "mean_basin_volumes_Å3": {"Cs": 39.2, "Ca": 13.1, "In": 13.6, "Cl": 34.5}}, "structure": {"cell": {"a": 6.852, "c": 7.585}, "sites": [["Cs", "1a", 0, 0, 0], ["Ca", "1d", "1/3", "2/3", 0.5], ["In", "1f", "2/3", "1/3", 0.5], ["Cl", "6l", 0.3805, 0.0214, 0.6954]], "relaxed_in": "r²SCAN+rVV10", "starting_structure": "a calculated one from the Alexandria database"}, "ground_state": {"method": "r²SCAN+rVV10", "program": "our DFT code", "energy_above_hull_meV_per_atom": 41, "magnetic_order": "none"}, "notes_on_the_results": {"notes": ["The basins leave out 11% of the cell, where the density is under 0.001 electrons per bohr³."]}, "run_times": {"this_property": ["Our DFT code, r²SCAN+rVV10 single point with Bader charges (9 atoms, 150 k-points): 33 s on 4 vCPUs (Intel Xeon)."]}}